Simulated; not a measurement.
{"formula": "CsAgHgTe2", "space_group": "C2/m", "property": "Bader charges", "method": {"name": "r²SCAN+rVV10, with Bader's analysis of the density", "program": "our DFT code", "known_error": "In our tests on over 100 crystals, our DFT code's and VASP's mean charges of an element differed by 0.01 e in the median, and by about 0.3 e at most, in perchlorates, where our DFT code's match a calculation with all the electrons."}, "notes": ["Sites are numbered by element in the order of the structure's list, and are given only where an element's atoms differ by 0.05 e or more.", "A Bader charge is not an oxidation state: in a salt it's usually smaller, and in an alloy it also counts how the atoms share the space.", "Our own script averages the atoms' charges, and gives any maximum of the density on a bond between two like atoms of a non-metal or metalloid to those atoms.", "The values leave out spin–orbit coupling.", "The remaining notes are on the crystal's structure and ground state.", "r²SCAN+rVV10 puts Cu's and Ag's filled d levels too high, so such a compound's gap is typically 0.6 to 1.1 eV too narrow, and can close."], "structure": {"cell": {"a": 14.312, "b": 4.659, "c": 11.027, "beta": 100.63}, "sites": [["Cs", "4i", 0.1592, 0, 0.1821], ["Ag", "4i", 0.1449, 0, 0.58], ["Hg", "4i", 0.4548, 0, 0.3042], ["Te", "4i", 0.1233, 0, 0.8299], ["Te", "4i", 0.3622, 0, 0.5606]], "relaxed_in": "r²SCAN+rVV10", "starting_structure": "a calculated one from the Alexandria database"}, "values": {"mean_charges_e": {"Cs": 0.77, "Ag": 0.14, "Hg": 0.1, "Te": -0.51}, "charges_of_unlike_sites_e": {"Te1": -0.59, "Te2": -0.43}, "mean_basin_volumes_Å3": {"Cs": 39.8, "Ag": 22.9, "Hg": 28.0, "Te": 42.1}}, "ground_state": {"method": "r²SCAN+rVV10", "program": "our DFT code", "energy_above_hull_meV_per_atom": 28, "magnetic_order": "none"}, "notes_on_the_results": {"notes": ["The basins leave out 3% of the cell, where the density is under 0.001 electrons per bohr³."]}, "run_times": {"this_property": ["Our DFT code, r²SCAN+rVV10 single point with Bader charges (10 atoms, 120 k-points): 19 s on 16 vCPUs (Intel Xeon)."]}}